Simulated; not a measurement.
{"formula": "Sr2ZnP2", "space_group": "Cmc2_1", "property": "point defect", "of": {"defect": "Zn on P's site", "site": ["P", "4a", 0, 0.165, 0.7215]}, "method": {"name": "r²SCAN+rVV10 supercell at one k-point, searched from several starting structures in PBEsol, corrected for its size, and set against HSE06's band edges", "program": "VASP 6.6.1, with our DFT code for the band edges and the permittivity, and pydefect 0.10.1 for the correction"}, "notes": ["Charges from +3 to −3 were calculated, in a supercell of 50 atoms whose images lie 11.1 Å apart. There, at one mean-value k-point, away from Γ, VASP relaxed 26 defect structures with PBEsol, and then, with r²SCAN+rVV10, the best at each charge that the defect held. A relaxation stops, often at its first step in the second functional, once it is predicted to gain under 4 meV more in the first or 8 meV in the second, and that gain is counted. One that runs out of steps may have up to 50 meV left. The size correction (after Kumagai and Oba) uses a static permittivity of 14.3 to 18.2 by axis. Of two sites it is on the one that is lowest at a charge of −3, by 0.57 eV in PBEsol. Its other charges were started only there, and on another site its levels may differ.", "The remaining notes are on the crystal's structure and ground state.", "The gap in r²SCAN+rVV10 is typically 20 to 30% too narrow, by our tests."], "caution": "Some of these results are doubtful; see the notes after them.", "structure": {"cell": {"a": 4.197, "b": 16.093, "c": 7.395}, "sites": [["Sr", "4a", 0, 0.0348, 0], ["Sr", "4a", 0, 0.2064, 0.3281], ["Zn", "4a", 0, 0.4054, 0.1412], ["P", "4a", 0, 0.165, 0.7215], ["P", "4a", 0, 0.4385, 0.7982]], "relaxed_in": "r²SCAN+rVV10", "starting_structure": "a calculated one from the Alexandria database"}, "values": {"host_band_gap_eV": 1.54, "stable_charges": [3, 1, 0, -1, -2], "further_charges_may_be_stable": true, "transition_levels": [{"charges": "+3/+1", "above_valence_band_eV": 0.26, "below_conduction_band_eV": 1.29}, {"charges": "+1/0", "above_valence_band_eV": 0.63, "below_conduction_band_eV": 0.91}, {"charges": "0/-1", "above_valence_band_eV": 0.95, "below_conduction_band_eV": 0.6}, {"charges": "-1/-2", "above_valence_band_eV": 1.46, "below_conduction_band_eV": 0.08}], "formation_energy_with_fermi_level_at_valence_band_top_eV": {"+3": 0.58, "+2": 0.87, "+1": 1.09, "0": 1.72, "-1": 2.67, "-2": 4.13, "-3": 6.05}, "formation_energy_with_fermi_level_in_mid_gap_eV": 1.72, "growth_for_these_energies": {"favours_the_defect": "most", "chemical_potentials_from_elements_at_0_K_eV": {"Zn": -0.16, "P": -1.8}, "in_equilibrium_with": ["solid Sr₄Zn₅₁ from the Materials Project", "solid Sr₃P₂ from the Materials Project"]}, "opposite_growth": {"chemical_potentials_from_elements_at_0_K_eV": {"Zn": -0.56, "P": -0.57}, "in_equilibrium_with": ["solid SrP from the Materials Project", "solid Sr₃Zn₂P₄ from Alexandria"], "adds_to_formation_energy_eV": 1.62}, "unpaired_electrons": {"+3": 0, "+1": 0, "0": 1, "-1": 2, "-2": 1}, "capture_of_a_carrier": {"charge_before": 1, "captures": "electron", "zero_phonon_line_eV": 0.91, "relaxation_energy_eV": 0.36, "mean_phonon_energy_meV": 16, "huang_rhys_factor": 22.2, "classical_barrier_to_nonradiative_capture_eV": 0.22, "emission_peak_if_radiative_eV": 0.56, "emission_width_at_300_K_eV": 0.32}}, "ground_state": {"method": "r²SCAN+rVV10", "program": "our DFT code", "energy_above_hull_meV_per_atom": 0, "magnetic_order": "none"}, "notes_on_the_results": {"notes": ["Aligned by the mean electrostatic potential, HSE06's valence-band top lies 0.28 eV below r²SCAN+rVV10's, and its conduction-band bottom 0.13 eV above r²SCAN+rVV10's, whose gap is 1.13 eV with the supercell's settings. Unless it is said below, a deep level stays put while those edges move, so its depth changes by that edge's shift.", "The level (+3/+1) takes more than one electron at once, but there the charge +2 lies 0.04 eV higher, so near that a negative U isn't shown.", "At a charge of −2, with one unpaired electron and 45% of the atoms' spin on one Zn and one Sr, it has 2 Zn at 2.46 Å and 4 Sr at 2.89 to 3.07 Å, where P had 2 Zn at 2.46 Å and 4 Sr at 2.94 to 3.05 Å, and lies 0.3 Å off the site. At a charge of −1, with two unpaired electrons and 33% of the atoms' spin on one Zn, it has 2 Zn at 2.44 Å and 4 Sr at 2.96 to 3.09 Å, where P had 2 Zn at 2.46 Å and 4 Sr at 2.94 to 3.05 Å. At a charge of 0, with one unpaired electron and 32% of the atoms' spin on one Zn, it has 2 Zn at 2.49 Å and 4 Sr at 2.91 to 3.17 Å, where P had 2 Zn at 2.46 Å and 4 Sr at 2.94 to 3.05 Å. At a charge of +1, it has 2 Zn at 2.46 Å and 5 Sr at 3.00 to 3.46 Å, where P had 2 Zn at 2.46 Å and 5 Sr at 2.94 to 3.61 Å. At a charge of +3, it has 2 Zn at 2.55 Å, 2 P at 2.70 to 2.90 Å and 3 Sr at 3.05 to 3.42 Å, where P had 2 Zn at 2.46 Å and 4 Sr at 2.94 to 3.05 Å (of which 2 Sr are now 3.69 to 3.79 Å away), and lies 1.2 Å off the site, and one Sr atom has moved 0.9 Å away from the defect's site.", "At a charge of +1 the defect can capture an electron from the conduction-band bottom, which frees 0.91 eV. The atoms then move, by 4.4 amu^½ Å in mass-weighted distance, and give 0.36 eV to phonons, so the emission peaks at 0.56 eV. Of that relaxation, 0.11 eV is the correction for the cell's size, mostly for the ions' polarisation beyond it. The motion and its forces are only those within the cell. By the forces that set off that motion, the phonons' mean energy is 16 meV, and so the Huang–Rhys factor is 22. That makes the band 0.18 eV wide at half its height in the cold, and 0.32 eV at 300 K. The two states' parabolas cross 0.22 eV up, which is the classical barrier to capture without light. Any error in HSE06's gap passes into these energies. Stiff modes rule the phonons' mean energy, so the Huang–Rhys factor is a lower bound. In our tests in GaN, this method's emission peaks were 0.15 to 0.9 eV too low.", "That near the valence-band top, and at so high a charge, (+3/+1) may not lie in the gap at all, given the error of the correction for the cell's size. That near the conduction-band bottom, and at so high a charge, (−1/−2) may not lie in the gap at all, given the error of the correction for the cell's size.", "At a charge of −3, where it isn't stable, the last carriers may be the band's own, which only so small a cell holds near the defect. The level (+3/+1) lies inside r²SCAN's own valence band, and would leave the gap if it moved with that edge to HSE06's. The level (−1/−2) lies inside r²SCAN's own conduction band, and would leave the gap if it moved with that edge to HSE06's. No charge more positive than +3 was calculated, though it may reach one, so a level may be missing, and the formation energy too high. Each charge's spin was chosen at a k-point that splits degenerate levels, and in PBEsol unless another came close there, so a higher one may be the true one. Only the nearest neighbours are listed, so longer bonds may be left out."], "on_the_method": {"known_error": "This sort of defect wasn't checked systematically, but donors' levels deeper than 0.1 eV were 0.4 eV from measured ones on average, and anion vacancies' 0.6 eV; formation energies were 0.5 eV off for Schottky and Frenkel pairs, nearly all in halides, and a like calculation of neutral oxygen vacancies was 0.8 eV off."}}, "run_times": {"this_property": ["Our DFT code, r²SCAN single point, 2 runs (10 atoms): 15 s (160 k-points) and 18 s (48 k-points) on 4 vCPUs (AMD EPYC).", "Our DFT code, r²SCAN single point with band energies, 2 runs (10 atoms, 48 k-points): 11 s (bands at 8 k-points) and 24 s (bands at 66 k-points) on 4 vCPUs (AMD EPYC).", "Our DFT code, HSE06 single point (10 atoms, 80 k-points): 48 s on 16 vCPUs (AMD EPYC).", "Our DFT code, r²SCAN single point with band energies (10 atoms, 80 k-points, bands at 4 k-points): 19 s on 4 vCPUs (Intel Xeon).", "Our DFT code, r²SCAN DFPT Γ-point phonons, permittivity and Born charges with their ground state (10 atoms, 120 k-points, 540-point k-mesh for the density and further k-points of its own for the field's response): 68 s on 16 vCPUs (AMD EPYC).", "pydefect, finite-size charge corrections, 30 runs: 1 to 3 s each on 4 vCPUs, summing to 69 s.", "Its runs, timed or not, include those on the perfect crystal, and any on an element, but not those behind its hull of competing phases."]}}